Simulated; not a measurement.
{"material": "amorphous SiO₂/largely crystalline HfO₂ with an oxide layer of 50% U and 50% Zr", "family": "dipole layers between amorphous silica and largely crystalline hafnia", "design": {"dopant": "U", "codopant": "Zr", "share": 50}, "added_cations_1e14_per_cm2": {"U": 3.63, "Zr": 3.63}, "method": "Learned potentials made this structure. NEP89 quenched the two films, and PET-MAD relaxed them, and then, with every mass set to 25 u, melted the middle of the stack at 5000 K, held it at 3200 K for 4.5 ps, cooled it to 1400 K in 9 ps and then to 100 K, and relaxed it. r²SCAN at 500 eV (PAW, Γ point, dipole correction) then relaxed it for up to 12 steps, towards 0.12 eV/Å. Atoms tagged 0 stayed where the potentials put them, and those tagged 2 moved as one body. The undoped stacks' and crystalline oxides' values were calculated beforehand in the DFT code, with the same PAW files. A threshold shift is the vacuum step of a blank, which is the same stack with a layer of HfO₂, less this stack's.", "check_against_measurements": "This method missed its check: for six elements, differences between mean shifts were 0.32 V off, where 0.25 was allowed and predicting no change gives 0.44. That supports a large change's direction, and not its size. The other quantities are unchecked. No measured shift was compared for U. No measured shift was compared for Zr.", "limits": "There is no silicon channel, gate metal or fixed charge, and the layer was put at the interface by hand. The potentials have no explicit long-range electrostatics. PET-MAD's energies favour large dipoles more than r²SCAN's do, so it probably exaggerates differences between layers. The slab's free faces can set its gap. The melt's height is fixed by an assumed volume for each oxide, which the added thickness mostly repeats.", "note": "This is one small glass. Its step scatters from glass to glass by 0.6 to 1.2 V, depending on the layer, so only the mean of many is a prediction. A state's shares are as the DFT code divides it among the atoms, and another division would give other shares.", "zero_of_the_shifts": "The blank only adds HfO₂ to HfO₂, which should shift nothing, yet its vacuum step lies 0.26 ± 0.05 V from that of the stack with no layer, for an unknown cause. So the zero of these shifts is unsure by about that much, and those from the blank were mostly more negative than the measured ones. This layer's mean shift is negative from the blank and positive from the stack with no layer, so the calculation doesn't show which way it moves a threshold.", "threshold_shift_of_all_cells_V": {"mean": -0.184, "standard_error": 0.067, "cells": 123, "mean_from_the_stack_with_no_layer": 0.084}, "r2SCAN": {"vacuum_step_hafnia_less_silica_eV": -0.231, "slab_gap_eV": 1.911, "highest_filled_state_shares": {"Si": 0.0, "O": 0.95, "Hf": 0.04, "U": 0.01, "Zr": 0.0}, "lowest_empty_state_shares": {"Si": 0.0, "O": 0.12, "Hf": 0.01, "U": 0.88, "Zr": 0.0}, "threshold_shift_V": -0.165, "largest_force_left_eV_per_angstrom": 0.104, "dopants": {"U": {"effective_coordination_number": 4.47, "oxygen_bond_angstrom": 2.016, "share_of_its_oxygens_on_Si": 0.43, "share_of_its_oxygens_on_Hf": 0.24}, "Zr": {"effective_coordination_number": 6.23, "oxygen_bond_angstrom": 2.14, "share_of_its_oxygens_on_Si": 0.52, "share_of_its_oxygens_on_Hf": 0.43}}, "Si_O_Si_bridges": 38, "oxygens_on_one_Si": 20, "O_O_bonds": 0}, "structure_from_the_learned_potentials": {"cell_angstrom": [10.5, 10.5, 31.0], "elements": "Si O O Si Si Si Si O O Si Si O Si O O O O O O Si O O Si O O O O Si O Si O Si O O O O O O Si O O O Si O Si O Si Si O Si O Si Si O O Si O O O O O O O Si O Si O O O O O O O O O O Hf O O O O O O Hf Hf O Hf Hf Hf Hf O Hf O O Hf Hf Hf O O O O O O Hf Hf O O O O O O O Hf O O Hf O O O O O Hf O Hf O O O O O O O Hf O Hf O Hf Hf O O O Hf O Hf Hf O O U U O O Zr O O O O O O O O O O Zr O O O Zr O Zr O U O U", "tags": "1110011111001010100011011001101010001010101110000111001010011011011101011112112112111111121112112111212211211121221112212111221212211211211122111111111111111111111111111111", "positions_angstrom": [[3.326, 3.099, 15.911], [2.203, 3.625, 11.834], [2.047, 2.633, 16.775], [3.596, 3.694, 6.664], [5.059, 10.08, 8.484], [7.601, 3.979, 14.795], [4.027, 5.193, 17.849], [0.0, 10.171, 12.423], [8.4, 3.794, 13.397], [2.39, 6.767, 11.927], [6.963, 6.134, 8.251], [6.933, 4.547, 8.542], [0.588, 0.052, 10.972], [4.485, 0.013, 5.273], [6.582, 0.822, 14.696], [4.47, 0.942, 7.787], [4.141, 1.678, 15.698], [0.477, 1.61, 7.93], [4.698, 9.013, 7.336], [1.615, 8.083, 7.122], [4.456, 3.88, 16.875], [9.874, 5.94, 9.429], [4.222, 6.594, 6.616], [10.239, 3.942, 11.388], [7.735, 3.574, 10.878], [10.227, 4.294, 7.273], [6.672, 10.283, 8.65], [3.534, 9.259, 11.048], [5.453, 9.178, 14.928], [5.058, 1.201, 6.27], [0.296, 6.115, 14.111], [3.952, 9.093, 5.872], [10.057, 10.416, 9.753], [4.401, 7.62, 5.336], [2.312, 8.982, 5.913], [0.42, 6.954, 7.05], [3.445, 7.662, 11.121], [8.428, 6.353, 7.548], [4.356, 3.184, 9.708], [5.656, 6.439, 7.359], [9.364, 8.105, 10.876], [4.059, 3.789, 8.211], [2.399, 2.033, 11.58], [3.42, 1.972, 10.32], [7.155, 3.215, 9.419], [4.502, 2.638, 5.82], [7.608, 0.792, 7.751], [0.862, 3.185, 7.748], [8.03, 2.126, 8.622], [8.743, 6.741, 10.336], [4.499, 4.397, 10.769], [1.162, 4.309, 10.729], [9.959, 5.845, 7.789], [2.048, 3.235, 6.647], [8.112, 8.088, 13.472], [10.395, 0.1, 8.184], [7.257, 6.894, 9.67], [1.39, 3.783, 9.174], [3.802, 5.15, 6.015], [4.412, 9.598, 9.791], [0.948, 1.62, 11.009], [8.996, 0.065, 7.322], [6.341, 0.207, 17.082], [6.708, 9.989, 15.625], [0.916, 9.347, 7.923], [8.761, 4.26, 11.899], [5.781, 2.435, 9.64], [4.399, 9.88, 12.243], [6.688, 1.162, 6.435], [1.58, 5.857, 10.867], [2.917, 7.122, 7.531], [8.635, 5.892, 11.754], [10.388, 9.187, 14.637], [1.438, 3.596, 21.1], [3.033, 9.735, 14.64], [6.787, 0.241, 25.727], [7.702, 6.959, 16.547], [9.238, 2.785, 20.895], [8.716, 6.017, 24.087], [1.017, 8.629, 21.097], [7.407, 8.523, 19.43], [9.981, 3.977, 23.345], [5.278, 5.329, 18.868], [8.001, 3.873, 19.785], [8.99, 7.221, 19.74], [6.676, 3.041, 18.428], [0.871, 4.327, 19.331], [5.54, 6.439, 20.919], [0.132, 2.359, 22.268], [5.314, 5.817, 24.596], [9.159, 7.544, 21.883], [5.586, 2.402, 22.839], [6.214, 6.047, 22.845], [3.627, 9.408, 24.555], [7.159, 9.962, 21.11], [10.374, 5.918, 22.725], [7.653, 7.595, 23.381], [4.044, 2.434, 21.499], [2.273, 9.881, 19.202], [0.036, 4.083, 15.9], [6.699, 4.818, 25.57], [5.852, 7.749, 17.006], [0.419, 7.518, 23.851], [5.547, 9.86, 24.536], [3.047, 8.804, 20.793], [6.474, 8.272, 21.84], [7.46, 2.684, 23.637], [7.472, 5.73, 20.519], [6.037, 3.554, 14.838], [4.212, 4.961, 21.097], [2.038, 2.48, 23.471], [1.13, 0.715, 21.533], [2.791, 0.552, 23.299], [6.112, 7.888, 24.707], [3.912, 9.585, 17.37], [5.691, 9.202, 18.492], [6.472, 3.109, 20.983], [6.432, 0.273, 22.919], [4.672, 4.104, 23.573], [4.597, 7.961, 19.734], [3.56, 6.548, 25.099], [2.928, 4.048, 22.48], [0.97, 5.774, 17.807], [0.407, 10.366, 19.859], [8.595, 9.274, 23.998], [9.939, 0.809, 23.442], [1.219, 0.08, 16.409], [8.951, 2.404, 25.676], [3.001, 4.019, 14.68], [1.887, 5.643, 23.064], [4.507, 1.294, 24.123], [4.809, 3.272, 19.785], [5.932, 0.173, 19.84], [8.229, 0.933, 24.557], [1.75, 7.9, 16.051], [10.285, 9.324, 22.73], [8.353, 4.06, 24.772], [10.098, 8.698, 18.694], [9.16, 10.156, 21.017], [10.332, 5.679, 20.464], [2.51, 7.676, 23.854], [1.505, 9.607, 23.603], [2.663, 0.807, 17.8], [3.842, 8.263, 15.974], [0.022, 1.69, 14.76], [4.696, 2.437, 12.856], [10.168, 2.301, 16.661], [0.97, 6.009, 15.885], [2.908, 4.454, 18.818], [3.756, 10.246, 21.805], [6.1, 2.278, 16.614], [2.554, 1.193, 12.977], [3.093, 6.058, 13.158], [1.231, 7.822, 12.5], [3.564, 6.324, 16.811], [0.941, 1.511, 18.757], [2.034, 9.821, 10.793], [9.704, 7.255, 16.278], [9.315, 0.629, 17.245], [5.736, 5.724, 13.085], [7.996, 9.064, 16.011], [1.195, 0.157, 14.221], [4.187, 1.834, 18.53], [8.34, 6.136, 18.204], [8.067, 2.905, 15.978], [10.149, 9.217, 16.668], [7.714, 5.502, 15.29], [4.555, 0.433, 13.853], [3.609, 7.471, 22.205], [9.818, 7.958, 12.96], [9.702, 3.568, 18.432], [4.557, 4.361, 12.971]]}, "structure_after_r2SCAN": {"cell_angstrom": [10.5, 10.5, 31.0], "elements": "Si O O Si Si Si Si O O Si Si O Si O O O O O O Si O O Si O O O O Si O Si O Si O O O O O O Si O O O Si O Si O Si Si O Si O Si Si O O Si O O O O O O O Si O Si O O O O O O O O O O Hf O O O O O O Hf Hf O Hf Hf Hf Hf O Hf O O Hf Hf Hf O O O O O O Hf Hf O O O O O O O Hf O O Hf O O O O O Hf O Hf O O O O O O O Hf O Hf O Hf Hf O O O Hf O Hf Hf O O U U O O Zr O O O O O O O O O O Zr O O O Zr O Zr O U O U", "tags": "1110011111001010100011011001101010001010101110000111001010011011011101011112112112111111121112112111212211211121221112212111221212211211211122111111111111111111111111111111", "positions_angstrom": [[3.108, 3.175, 15.887], [2.179, 3.662, 11.844], [1.795, 2.754, 16.722], [3.596, 3.694, 6.664], [5.059, 10.08, 8.484], [7.362, 4.128, 14.791], [3.652, 5.251, 17.917], [-0.028, 10.218, 12.427], [8.261, 3.948, 13.444], [2.326, 6.81, 11.861], [6.963, 6.134, 8.251], [6.933, 4.547, 8.542], [0.577, 0.121, 10.973], [4.485, 0.013, 5.273], [6.36, 0.907, 14.774], [4.47, 0.942, 7.787], [3.946, 1.759, 15.764], [0.477, 1.61, 7.93], [4.698, 9.013, 7.336], [1.615, 8.083, 7.122], [4.163, 4.013, 16.88], [9.854, 5.941, 9.432], [4.222, 6.594, 6.616], [10.218, 3.996, 11.473], [7.76, 3.592, 10.871], [10.227, 4.294, 7.273], [6.672, 10.283, 8.65], [3.49, 9.295, 11.041], [5.162, 9.296, 15.076], [5.058, 1.201, 6.27], [0.267, 6.394, 14.358], [3.952, 9.093, 5.872], [10.05, 10.451, 9.756], [4.401, 7.62, 5.336], [2.312, 8.982, 5.913], [0.42, 6.954, 7.05], [3.364, 7.697, 11.026], [8.428, 6.353, 7.548], [4.338, 3.178, 9.712], [5.656, 6.439, 7.359], [9.345, 8.136, 10.862], [4.059, 3.789, 8.211], [2.406, 2.065, 11.629], [3.384, 1.98, 10.327], [7.154, 3.217, 9.423], [4.502, 2.638, 5.82], [7.608, 0.792, 7.751], [0.862, 3.185, 7.748], [8.03, 2.126, 8.622], [8.731, 6.762, 10.325], [4.454, 4.389, 10.779], [1.121, 4.31, 10.729], [9.959, 5.845, 7.789], [2.048, 3.235, 6.647], [8.037, 8.323, 13.358], [10.395, 0.1, 8.184], [7.246, 6.902, 9.666], [1.39, 3.783, 9.174], [3.802, 5.15, 6.015], [4.44, 9.679, 9.843], [0.94, 1.681, 11.026], [8.996, 0.065, 7.322], [6.094, 0.331, 17.18], [6.446, 10.094, 15.732], [0.916, 9.347, 7.923], [8.714, 4.319, 11.933], [5.775, 2.448, 9.664], [4.238, 9.855, 12.343], [6.688, 1.162, 6.435], [1.539, 5.862, 10.827], [2.917, 7.122, 7.531], [8.619, 5.953, 11.765], [10.19, 9.269, 14.685], [1.151, 3.69, 21.241], [2.759, 9.81, 14.762], [6.447, 0.355, 25.829], [7.373, 7.054, 16.665], [9.08, 2.997, 20.863], [8.376, 6.132, 24.189], [0.619, 8.779, 21.142], [7.086, 8.623, 19.561], [9.641, 4.091, 23.447], [4.89, 5.433, 18.937], [7.69, 4.047, 19.842], [8.697, 7.325, 19.855], [6.39, 3.196, 18.457], [0.491, 4.221, 19.467], [5.194, 6.588, 21.031], [-0.173, 2.487, 22.412], [4.974, 5.932, 24.698], [8.818, 7.651, 21.976], [5.251, 2.514, 22.947], [5.858, 6.17, 22.938], [3.287, 9.523, 24.657], [6.828, 10.08, 21.228], [10.028, 6.027, 22.835], [7.313, 7.71, 23.482], [3.739, 2.564, 21.601], [1.886, 10.079, 19.284], [-0.232, 4.267, 15.954], [6.359, 4.933, 25.672], [5.514, 7.849, 17.126], [0.079, 7.632, 23.952], [5.207, 9.974, 24.638], [2.663, 8.936, 20.858], [6.116, 8.401, 21.956], [7.12, 2.798, 23.739], [7.106, 5.876, 20.609], [5.807, 3.65, 14.797], [3.872, 5.085, 21.187], [1.698, 2.595, 23.573], [0.784, 0.84, 21.622], [2.451, 0.666, 23.401], [5.772, 8.002, 24.809], [3.625, 9.763, 17.513], [5.404, 9.334, 18.617], [6.197, 3.232, 21.052], [6.092, 0.387, 23.021], [4.332, 4.218, 23.675], [4.248, 8.126, 19.828], [3.22, 6.663, 25.2], [2.613, 4.193, 22.594], [0.534, 5.857, 18.066], [0.036, 10.578, 19.943], [8.255, 9.389, 24.1], [9.599, 0.923, 23.544], [0.925, 0.273, 16.492], [8.611, 2.519, 25.778], [2.876, 3.989, 14.566], [1.547, 5.758, 23.166], [4.167, 1.409, 24.225], [4.506, 3.4, 19.9], [5.633, 0.307, 19.944], [7.889, 1.047, 24.659], [1.373, 8.14, 16.437], [9.949, 9.446, 22.828], [8.013, 4.174, 24.874], [9.733, 8.881, 18.783], [8.816, 10.323, 21.123], [9.925, 5.692, 20.565], [2.17, 7.79, 23.956], [1.165, 9.722, 23.705], [2.366, 0.985, 17.902], [3.523, 8.428, 16.147], [-0.264, 1.809, 14.796], [4.504, 2.381, 12.803], [9.89, 2.445, 16.679], [0.667, 6.181, 16.188], [2.531, 4.489, 18.864], [3.387, 10.364, 21.878], [5.873, 2.398, 16.67], [2.382, 1.224, 13.05], [3.084, 6.11, 13.071], [1.158, 7.83, 12.464], [3.141, 6.402, 16.892], [0.672, 1.832, 18.88], [2.002, 9.876, 10.772], [9.39, 7.353, 16.434], [9.05, 0.766, 17.303], [5.791, 5.583, 12.935], [7.714, 9.134, 16.083], [0.975, 0.282, 14.309], [3.877, 1.98, 18.634], [7.999, 6.228, 18.321], [7.807, 3.053, 15.988], [9.898, 9.328, 16.772], [7.412, 5.638, 15.352], [4.348, 0.509, 13.897], [3.225, 7.615, 22.28], [9.749, 8.07, 12.951], [9.306, 3.65, 18.377], [4.423, 4.39, 12.96]]}, "run_times": ["melt and quench of 2 cells with the learned potential PET-MAD, 64 runs (172 atoms): 4,223 to 6,069 s each on 4 vCPUs (AMD EPYC).", "r²SCAN relaxation, 127 runs (172 atoms): 439 to 5,403 s each on 16 vCPUs (AMD EPYC, Intel Xeon).", "HSE06 single point, 4 runs (172 atoms): 706 to 1,193 s each on 16 vCPUs (AMD EPYC, Intel Xeon)."]}